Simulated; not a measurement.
{"formula": "Sb4SiTe7", "space_group": "P-3m1", "property": "dielectric response", "method": {"name": "r²SCAN perturbation theory for the field, and r²SCAN+rVV10 finite displacements for the vibrations, at 0 K", "program": "dft", "known_error": "In our tests against measurements, in r²SCAN, electronic permittivities were typically 5% off (81 crystals)."}, "notes": ["The remaining notes are on the crystal's structure and ground state.", "Without spin–orbit coupling, a narrow gap in r²SCAN+rVV10 of a compound of Sb, Te, Hg or Tl can be too wide as well as too narrow.", "With spin–orbit coupling a gap in r²SCAN+rVV10 is usually too narrow, so it needn't be nearer the real one than the gap without."], "caution": "Some of these results are doubtful; see the notes after them.", "structure": {"cell": {"a": 4.247, "c": 24.018}, "sites": [["Sb", "2d", "1/3", "2/3", 0.1505], ["Sb", "2d", "1/3", "2/3", 0.417], ["Si", "1a", 0, 0, 0], ["Te", "1b", 0, 0, 0.5], ["Te", "2c", 0, 0, 0.222], ["Te", "2d", "1/3", "2/3", 0.6544], ["Te", "2d", "1/3", "2/3", 0.9339]], "relaxed_in": "r²SCAN+rVV10", "starting_structure": "a calculated one from the Alexandria database"}, "values": {"static_permittivity": null, "electronic_permittivity": null, "ionic_permittivity": null, "refractive_index": null, "principal_refractive_indices": null, "birefringence": null, "reflectance_below_the_gap": null, "electronic_polarisability_Å3_per_formula_unit": null, "static_permittivity_tensor": null, "electronic_permittivity_tensor": null, "born_charges_e": null, "infrared_active_frequencies_cm-1": null, "permittivity_that_each_adds": null, "other_optical_frequencies_cm-1": null, "highest_polar_longitudinal_frequency_cm-1": null}, "ground_state": {"method": "r²SCAN+rVV10", "program": "dft", "energy_above_hull_meV_per_atom": 62, "magnetic_order": "none"}, "notes_on_the_results": {"notes": ["The numbers that follow are only as calculated, and are too unsure to count as results. In r²SCAN+rVV10 the least direct gap is only 0.24 eV, under our limit of 0.3 eV, below which the response to a field may not be converged.", "Electronic permittivity ε∞, with the ions held: 54.68 in the plane of a and b and 31.14 along c, with a mean of 46.83. Well below the gap and above the vibrations, the mean gives a refractive index of 6.843, and the birefringence is 1.814, with the lower index for a field along c. The least direct gap is only 0.24 eV in r²SCAN, whose gaps are usually too narrow, so the electronic permittivity and the figures that follow from it may be too large. In our tests r²SCAN's ε∞ was 7% above measurement in GaAs, but 29% in Cu₂O, whose band edge has d states.", "Born charges in e, as means over directions, with their range over an element's sites: Sb +7.42 to +8.01, Si +7.55, Te −6.71 to −4.34.", "The static permittivity is too unsure to count as a result. A polar vibration, at 17i cm⁻¹, is too near zero to tell whether the crystal would distort, since for such a vibration a real frequency under 20 cm⁻¹ can't be told from an imaginary one. From the electrons and the real vibrations alone, the static permittivity would be 772 in the plane of a and b and 40.3 along c, with a mean of 528.", "Optical vibrations at Γ, without the longitudinal shift, run from 17i to 231 cm⁻¹, and number 33. The lowest optical vibration's kinetic energy is 57% Sb, 22% Te and 21% Si, and the highest one's 89% Si. With the field that a long polar wave brings, the highest frequency in any direction is 234 cm⁻¹.", "By site, the lowest vibration's kinetic energy is 55% Sb1, 21% Si and 13% Te3.", "Spin–orbit coupling closes the gap in r²SCAN+rVV10, so these values, which leave it out, may be far off."]}, "run_times": {"this_property": ["r²SCAN+rVV10 finite-difference Γ-point phonons with their ground state (12 atoms, 144 k-points): 7 s on one H100 GPU.", "r²SCAN+rVV10 finite-difference Γ-point phonons with their ground state (12 atoms, 450 k-points): 5.6 min on 16 vCPUs (AMD EPYC).", "r²SCAN DFPT permittivity and Born charges with their ground state (12 atoms, 144 k-points, 441-point k-mesh for the density and further k-points of its own for the field's response): 3.9 min on 16 vCPUs (AMD EPYC).", "Together these used 2.5 vCPU-hours and 7 s of an H100."]}}